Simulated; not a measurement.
{"material": "LaAl₀.₇₅Sc₀.₂₅O₃/Ba₀.₅Sr₀.₅Hf₀.₂₅Ti₀.₇₅O₃ on K₀.₅Na₀.₅NbO₃(001)", "family": "junctions of perovskite oxides", "design": {"substrate": "K0.5Na0.5NbO3", "face": "001", "first": "LaAl0.75Sc0.25O3", "second": "Ba0.5Sr0.5Hf0.25Ti0.75O3"}, "junction": "LaAl₀.₇₅Sc₀.₂₅O₃/Ba₀.₅Sr₀.₅Hf₀.₂₅Ti₀.₇₅O₃ on K₀.₅Na₀.₅NbO₃(001)", "structure": "perovskite", "substrate": "K₀.₅Na₀.₅NbO₃", "face": "(001)", "method": {"program": "dft", "version": "0.2.0 for most permittivities and relaxations of superlattices", "settings": "PAW at 520 eV. Each layer is relaxed in r²SCAN as a strained bulk crystal. Its band edges are those of a dielectric-dependent hybrid, which is PBE0 with its share of exact exchange set once to the inverse of the layer's electronic permittivity in r²SCAN. r²SCAN adds the shifts from a finer k-mesh and from spin–orbit coupling. The potentials at the atoms of an r²SCAN superlattice line up the two layers, whose middles are held while the interfaces relax, and the barriers are the mean of its two interfaces'."}, "check_against_measurements": {"summary": "The barrier for holes was compared with five measured junctions (Schafranek et al., 2011; Treske et al., 2015; Baniecki et al., 2017; Kim et al., 2019; Hoffmann et al., 2026), which are too few for a verdict. Two of the five are photoemission values that their authors think 0.3 and 0.4 eV too small, and two more junctions were left out since laboratories disagree. Its mean error was 0.58 eV in a value, more than the measured values' mean size of 0.34 eV, and 0.43 eV in a change between two junctions, which beats predicting no change (0.73 eV) only through one of the five. Two barriers calculated as 1.1 eV were measured as 0.16 and 0.30 eV, and one calculated as −0.54 eV as 0.15 eV. HSE06, which hadn't been chosen beforehand, did better on the same five, with 0.37 eV in a value and 0.16 eV in a change. The barrier for electrons did worse than predicting no change, with a mean error of 1.2 eV on six junctions, whose values were derived from valence offsets and gaps, or from tunnelling fits that their authors call underestimates (Kim et al., 2017 and 2019; Cho et al., 2021). Alloys and the gaps are unchecked.", "properties": {"barrier for holes": {"bar": "missed, with too few cases, an error in a change of 0.43 eV, against a bar of 0.35 and 0.73 for predicting no change, and an error in a value of 0.58 eV, against a bar of 0.17", "least_change_taken_as_resolved": "0.75 eV"}}, "failed": {"barrier for electrons": "an error in a change of 0.83 eV, against a bar of 0.13 and 0.27 for predicting no change"}}, "warnings": "An alloy is one small ordered cell, the interfaces are undoped, and the atoms don't vibrate. Whether a layer could be grown, or would relax its strain, separate or take another structure, is untested. Each bulk layer keeps a centre of inversion, so a ferroelectric is calculated unpolarised. The superlattice's free planes can polarise. In five junctions with a titanate, barring their moves in the plane changed the r²SCAN line-up by up to 0.05 eV. Relaxed in the DFT code's r²SCAN, eleven alloys' lattice constants lay from 0.1% below to 0.8% above the interpolated ones, so an alloy's strains can be out by that much. Two B cations in equal amounts are in rock-salt order, whose gap may be far from a random alloy's. The layers share an AO plane at one interface and a BO₂ plane at the other, and the barriers are the mean of the two. Those planes leave no charge even where the cations' valences differ, so any electron gas is left out.", "definitions": "The barrier for electrons is the second layer's conduction edge less the first's, and that for holes is the first's valence edge less the second's. Of the four methods, the last is the result, and the only one that the check against measurements speaks of. The substrate only sets the lattice in the plane. Strain is positive under tension, against a lattice that in an alloy is interpolated linearly between calculated ones.", "barriers_from_the_first_layer_into_the_second_eV": {"r²SCAN": {"electrons": -2.319, "holes": 0.168}, "HSE06": {"electrons": -2.227, "holes": 0.131}, "dielectric-dependent hybrid": {"electrons": -2.359, "holes": -0.077}, "that hybrid with spin–orbit coupling": {"electrons": -2.365, "holes": -0.076}}, "calculated_alignment": "between straddling and staggered, as one barrier is under 0.1 eV", "layers": [{"material": "LaAl₀.₇₅Sc₀.₂₅O₃", "is_an_ordered_model_of_an_alloy": true, "strains_along_the_cell_vectors_in_the_plane_percent": [2.14, 2.14], "principal_strains_in_the_plane_percent": [2.14, 2.14], "strain_along_the_growth_percent": -1.32, "mean_bonds_A": {"Al–O": 1.939, "Sc–O": 2.072}, "mean_B_O_B_angles_degrees": {"in the plane": 162.9, "across the plane": 161.1}, "electronic_permittivity_r2scan": 4.47, "share_of_exact_exchange": 0.224, "orbitals_of_the_edges_r2scan": {"valence": {"O 2p": 0.934, "La 5p": 0.009, "La 5d": 0.041, "La 4f": 0.011}, "conduction": {"O 2s": 0.037, "O 2p": 0.055, "Sc 3d": 0.005, "La 5d": 0.681, "La 4f": 0.22}}, "gap_eV": {"r²SCAN": 4.495, "HSE06": 5.515, "dielectric-dependent hybrid": 6.031, "that hybrid with spin–orbit coupling": 6.035}, "structure_before_relaxing_A": {"symbols": ["O", "O", "O", "O", "O", "O", "O", "O", "O", "O", "O", "O", "Al", "Al", "Al", "Sc", "La", "La", "La", "La"], "cell": [[5.572, 0.0, 0.0], [0.0, 5.572, 0.0], [0.0, 0.0, 7.617389]], "positions": [[1.2537, 1.5323, -0.190423], [4.0397, 1.2537, 0.190423], [1.5323, 4.3183, -0.190423], [4.3183, 4.0397, 0.190423], [0.278617, 0.0, 1.904347], [2.507383, 2.786, 1.904347], [1.2537, 1.5323, 3.999118], [4.0397, 1.2537, 3.618271], [1.5323, 4.3183, 3.999118], [4.3183, 4.0397, 3.618271], [-0.278617, 0.0, 5.713042], [3.064617, 2.786, 5.713042], [0.0, 0.0, 0.0], [2.786, 2.786, 0.0], [0.0, 0.0, 3.808694], [2.786, 2.786, 3.808694], [2.786, 0.0, 1.904347], [0.0, 2.786, 1.904347], [2.786, 0.0, 5.713042], [0.0, 2.786, 5.713042]]}, "structure_after_relaxing_A": {"symbols": ["O", "O", "O", "O", "O", "O", "O", "O", "O", "O", "O", "O", "Al", "Al", "Al", "Sc", "La", "La", "La", "La"], "cell": [[5.572, 0.0, 0.0], [0.0, 5.572, 0.0], [0.011733, 0.049077, 7.613118]], "positions": [[1.438123, 1.396961, 7.378726], [4.224615, 1.424498, 0.197932], [1.359118, 4.196579, 7.415186], [4.14561, 4.224117, 0.234392], [0.31932, 0.067729, 1.876411], [2.477514, 2.782092, 1.797686], [1.120514, 1.574666, 4.025335], [4.035157, 1.141461, 3.60417], [1.548576, 4.479616, 4.008948], [4.463219, 4.046412, 3.587783], [5.264413, -0.018652, 5.736707], [3.106219, 2.838985, 5.815432], [-0.0, 0.0, -0.0], [2.786, 2.786, -0.0], [0.005867, 0.024539, 3.806559], [2.791867, 2.810539, 3.806559], [2.782439, -0.022077, 1.855165], [0.00754, 2.734439, 1.855601], [2.801294, 0.071154, 5.757953], [0.004193, 2.886638, 5.757517]]}}, {"material": "Ba₀.₅Sr₀.₅Hf₀.₂₅Ti₀.₇₅O₃", "is_an_ordered_model_of_an_alloy": true, "strains_along_the_cell_vectors_in_the_plane_percent": [-1.38, -1.38], "principal_strains_in_the_plane_percent": [-1.38, -1.38], "strain_along_the_growth_percent": 1.19, "mean_bonds_A": {"Hf–O": 2.053, "Ti–O": 1.969}, "mean_B_O_B_angles_degrees": {"in the plane": 173.9, "across the plane": 180.0}, "electronic_permittivity_r2scan": 5.33, "share_of_exact_exchange": 0.188, "orbitals_of_the_edges_r2scan": {"valence": {"O 2p": 0.994}, "conduction": {"Ti 3d": 0.997}}, "gap_eV": {"r²SCAN": 2.343, "HSE06": 3.419, "dielectric-dependent hybrid": 3.596, "that hybrid with spin–orbit coupling": 3.593}, "structure_before_relaxing_A": {"symbols": ["O", "O", "O", "O", "O", "O", "O", "O", "O", "O", "O", "O", "Hf", "Ti", "Ti", "Ti", "Ba", "Sr", "Ba", "Sr"], "cell": [[5.572, 0.0, 0.0], [0.0, 5.572, 0.0], [0.0, 0.0, 8.057931]], "positions": [[1.2537, 1.5323, -0.201431], [4.0397, 1.2537, 0.201431], [1.5323, 4.3183, -0.201431], [4.3183, 4.0397, 0.201431], [0.278624, 0.0, 2.014483], [2.507376, 2.786, 2.014483], [1.2537, 1.5323, 4.230396], [4.0397, 1.2537, 3.827535], [1.5323, 4.3183, 4.230396], [4.3183, 4.0397, 3.827535], [-0.278624, 0.0, 6.043448], [3.064624, 2.786, 6.043448], [0.0, 0.0, 0.0], [2.786, 2.786, 0.0], [0.0, 0.0, 4.028965], [2.786, 2.786, 4.028965], [2.786, 0.0, 2.014483], [0.0, 2.786, 2.014483], [2.786, 0.0, 6.043448], [0.0, 2.786, 6.043448]]}, "structure_after_relaxing_A": {"symbols": ["O", "O", "O", "O", "O", "O", "O", "O", "O", "O", "O", "O", "Hf", "Ti", "Ti", "Ti", "Ba", "Sr", "Ba", "Sr"], "cell": [[5.572, 0.0, 0.0], [0.0, 5.572, 0.0], [0.000374, 4.7e-05, 8.086224]], "positions": [[1.289781, 1.578976, 8.08597], [4.028685, 1.327753, -0.000139], [1.543689, 4.244294, 8.086363], [4.282593, 3.993071, 0.000254], [0.000216, 0.000114, 2.08366], [2.785975, 2.785948, 2.050604], [1.389914, 1.395573, 4.043333], [4.220631, 1.433513, 4.043174], [1.351743, 4.138534, 4.04305], [4.18246, 4.176474, 4.042891], [5.572158, -6.7e-05, 6.002564], [2.786399, 2.7861, 6.03562], [0.0, -0.0, 0.0], [2.786, 2.786, 0.0], [0.000187, 2.4e-05, 4.043112], [2.786187, 2.786024, 4.043112], [2.786159, 5.1e-05, 2.067794], [0.00014, 2.785868, 2.085464], [2.786215, -4e-06, 6.01843], [0.000234, 2.786179, 6.00076]]}}], "superlattice": {"thicknesses_A": {"Ba₀.₅Sr₀.₅Hf₀.₂₅Ti₀.₇₅O₃": 22.2, "LaAl₀.₇₅Sc₀.₂₅O₃": 24.7}, "atoms_held": [1, 3, 6, 8, 11, 14, 17, 20, 23, 26, 29, 31, 34, 36, 39, 42, 45, 48, 51, 53, 56, 59, 63, 66, 70, 73, 76, 79, 82, 85, 89, 92, 95, 98, 102, 105, 108, 111, 115, 118], "structure_before_relaxing_A": {"symbols": ["O", "O", "O", "O", "O", "O", "O", "O", "O", "O", "O", "O", "O", "O", "O", "O", "O", "O", "O", "O", "O", "O", "O", "O", "O", "O", "O", "O", "O", "O", "O", "O", "O", "Hf", "Hf", "Hf", "Ti", "Ti", "Ti", "Ti", "Ti", "Ti", "Ti", "Ti", "Ba", "Ba", "Ba", "Sr", "Sr", "Sr", "Ba", "Ba", "Sr", "Sr", "Sr", "O", "O", "O", "O", "O", "O", "O", "O", "O", "O", "O", "O", "O", "O", "O", "O", "O", "O", "O", "O", "O", "O", "O", "O", "O", "O", "O", "O", "O", "O", "O", "O", "O", "O", "O", "O", "O", "O", "O", "Al", "Al", "Al", "Al", "Al", "Al", "Al", "Al", "Al", "Al", "Sc", "Sc", "Sc", "La", "La", "La", "La", "La", "La", "La", "La", "La", "La", "La", "La", "La"], "cell": [[5.572, 0.0, 0.0], [0.0, 5.572, 0.0], [0.039161, 0.15963, 46.97975]], "positions": [[1.328568, 1.738558, 46.979496], [1.289781, 1.578976, 8.08597], [1.290155, 1.579023, 16.172194], [4.029059, 1.3278, 8.086085], [4.029433, 1.327847, 16.172309], [1.543315, 4.244247, 0.000139], [1.543689, 4.244294, 8.086363], [1.544063, 4.244341, 16.172587], [4.282967, 3.993118, 8.086478], [4.283341, 3.993165, 16.172702], [5.572216, 5.572114, 2.08366], [5.57259, 5.572161, 10.169884], [5.572964, 5.572208, 18.256108], [2.785975, 2.785948, 2.050604], [2.786349, 2.785995, 10.136828], [2.786723, 2.786042, 18.223052], [1.389914, 1.395573, 4.043333], [1.390288, 1.39562, 12.129557], [1.390662, 1.395667, 20.215781], [4.220631, 1.433513, 4.043174], [4.221005, 1.43356, 12.129398], [4.221379, 1.433607, 20.215622], [1.351743, 4.138534, 4.04305], [1.352117, 4.138581, 12.129274], [1.352491, 4.138628, 20.215498], [4.18246, 4.176474, 4.042891], [4.182834, 4.176521, 12.129115], [4.183208, 4.176568, 20.215339], [5.572158, 5.571933, 6.002564], [5.572532, 5.57198, 14.088788], [2.786399, 2.7861, 6.03562], [2.786773, 2.786147, 14.121844], [2.787147, 2.786194, 22.208068], [0.0, -0.0, -0.0], [5.572374, 5.572047, 8.086224], [5.572748, 5.572094, 16.172448], [2.786374, 2.786047, 8.086224], [2.786748, 2.786094, 16.172448], [5.572187, 5.572024, 4.043112], [5.572561, 5.572071, 12.129336], [5.572935, 5.572118, 20.21556], [2.786187, 2.786024, 4.043112], [2.786561, 2.786071, 12.129336], [2.786935, 2.786118, 20.21556], [2.786159, 5.572051, 2.067794], [2.786533, 5.572098, 10.154018], [2.786907, 5.572145, 18.240242], [5.57214, 2.785868, 2.085464], [5.572514, 2.785915, 10.171688], [5.572888, 2.785962, 18.257912], [2.786215, 5.571996, 6.01843], [2.786589, 5.572043, 14.104654], [5.572234, 2.786179, 6.00076], [5.572608, 2.786226, 14.086984], [5.572982, 2.786273, 22.173208], [1.430352, 1.360282, 23.906004], [1.442085, 1.409359, 31.519121], [1.453818, 1.458436, 39.13224], [4.228577, 1.436896, 24.338327], [4.24031, 1.485973, 31.951445], [4.252043, 1.53505, 39.564564], [4.224615, 1.424498, 0.197932], [1.351347, 4.1599, 23.942464], [1.36308, 4.208977, 31.555582], [1.374813, 4.258054, 39.168699], [4.149572, 4.236515, 24.374787], [4.161305, 4.285592, 31.987906], [4.173038, 4.334669, 39.601024], [4.14561, 4.224117, 0.234392], [0.323282, 5.652127, 26.016806], [0.335015, 0.129204, 33.629924], [0.346748, 0.178281, 41.243042], [2.481476, 2.79449, 25.938082], [2.493209, 2.843567, 33.551199], [2.504942, 2.892644, 41.164317], [1.124476, 1.587064, 28.16573], [1.136209, 1.636141, 35.778848], [1.147942, 1.685218, 43.391966], [4.039119, 1.153859, 27.744566], [4.050852, 1.202936, 35.357683], [4.062585, 1.252013, 42.970802], [1.552538, 4.492014, 28.149344], [1.564271, 4.541091, 35.762462], [1.576004, 4.590168, 43.37558], [4.467181, 4.05881, 27.728178], [4.478914, 4.107887, 35.341296], [4.490647, 4.156964, 42.954414], [5.256642, 5.516669, 22.263984], [5.268375, 5.565746, 29.877102], [5.280108, 5.614823, 37.49022], [5.291841, 5.6639, 45.103338], [3.110181, 2.851383, 29.955828], [3.121914, 2.90046, 37.568946], [3.133647, 2.949537, 45.182063], [5.575962, 5.584398, 24.140395], [5.587695, 5.633475, 31.753513], [5.599428, 5.682552, 39.366632], [2.789962, 2.798398, 24.140395], [2.801695, 2.847475, 31.753513], [2.813428, 2.896552, 39.366632], [2.786, 2.786, -0.0], [5.581829, 5.608937, 27.946954], [5.593562, 5.658014, 35.560072], [5.605295, 5.707091, 43.173191], [2.795829, 2.822937, 27.946954], [2.807562, 2.872014, 35.560072], [2.819295, 2.921091, 43.173191], [2.786401, 5.562321, 25.99556], [2.798134, 5.611398, 33.608678], [2.809867, 5.660475, 41.221796], [5.583502, 2.746837, 25.995996], [5.595235, 2.795914, 33.609115], [0.034968, 2.844991, 41.222233], [2.793523, 5.606475, 22.28523], [2.805256, 5.655552, 29.898348], [2.816989, 0.132629, 37.511466], [2.828722, 0.181706, 45.124584], [5.580155, 2.899036, 29.897912], [5.591888, 2.948113, 37.511031], [5.603621, 2.99719, 45.124148]]}, "structure_after_relaxing_A": {"symbols": ["O", "O", "O", "O", "O", "O", "O", "O", "O", "O", "O", "O", "O", "O", "O", "O", "O", "O", "O", "O", "O", "O", "O", "O", "O", "O", "O", "O", "O", "O", "O", "O", "O", "Hf", "Hf", "Hf", "Ti", "Ti", "Ti", "Ti", "Ti", "Ti", "Ti", "Ti", "Ba", "Ba", "Ba", "Sr", "Sr", "Sr", "Ba", "Ba", "Sr", "Sr", "Sr", "O", "O", "O", "O", "O", "O", "O", "O", "O", "O", "O", "O", "O", "O", "O", "O", "O", "O", "O", "O", "O", "O", "O", "O", "O", "O", "O", "O", "O", "O", "O", "O", "O", "O", "O", "O", "O", "O", "O", "Al", "Al", "Al", "Al", "Al", "Al", "Al", "Al", "Al", "Al", "Sc", "Sc", "Sc", "La", "La", "La", "La", "La", "La", "La", "La", "La", "La", "La", "La", "La"], "cell": [[5.572, 0.0, 0.0], [0.0, 5.572, 0.0], [0.039161, 0.15963, 46.97975]], "positions": [[1.623783, 1.485966, 46.853961], [1.289781, 1.578976, 8.08597], [1.275649, 1.59321, 16.159136], [4.029059, 1.3278, 8.086085], [4.019745, 1.327924, 16.212952], [1.348613, 4.009054, -0.134685], [1.543689, 4.244294, 8.086363], [1.551199, 4.256298, 16.171217], [4.282967, 3.993118, 8.086478], [4.283846, 3.988393, 16.226292], [5.64841, 5.510784, 2.129791], [5.57259, 5.572161, 10.169884], [5.632965, 5.601543, 18.290109], [2.682334, 2.795591, 2.069323], [2.786349, 2.785995, 10.136828], [2.701393, 2.78335, 18.26664], [1.363111, 1.386358, 4.089182], [1.390288, 1.39562, 12.129557], [1.456294, 1.382171, 20.408177], [4.211024, 1.390035, 4.021289], [4.221005, 1.43356, 12.129398], [4.230873, 1.458611, 20.206954], [1.3673, 4.128999, 4.107228], [1.352117, 4.138581, 12.129274], [1.398392, 4.207237, 20.383401], [4.18818, 4.133492, 4.039954], [4.182834, 4.176521, 12.129115], [4.185905, 4.223564, 20.193619], [5.552998, 5.556501, 6.01604], [5.572532, 5.57198, 14.088788], [2.80446, 2.777253, 6.057987], [2.786773, 2.786147, 14.121844], [2.961928, 2.855949, 22.194293], [0.000503, 0.008928, 0.093236], [5.572374, 5.572047, 8.086224], [5.572151, 5.571361, 16.200133], [2.786374, 2.786047, 8.086224], [2.771938, 2.783912, 16.17581], [5.569355, 5.638934, 4.082263], [5.572561, 5.572071, 12.129336], [5.564309, 5.516304, 20.308362], [2.758907, 2.851736, 4.026123], [2.786561, 2.786071, 12.129336], [2.811663, 2.728787, 20.262277], [2.797981, 5.599713, 2.095238], [2.786533, 5.572098, 10.154018], [2.790516, 5.558048, 18.273972], [5.556175, 2.825764, 2.15633], [5.572514, 2.785915, 10.171688], [5.570272, 2.76588, 18.262361], [2.783036, 5.584922, 6.033313], [2.786589, 5.572043, 14.104654], [5.559015, 2.809797, 6.028799], [5.572608, 2.786226, 14.086984], [5.583064, 2.750771, 22.234955], [1.487145, 1.31661, 23.902994], [1.442085, 1.409359, 31.519121], [1.459419, 1.451674, 39.142748], [4.222163, 1.432869, 24.225551], [4.24031, 1.485973, 31.951445], [4.259511, 1.540952, 39.557199], [4.308471, 1.60293, 0.175031], [1.377828, 4.177932, 23.949546], [1.36308, 4.208977, 31.555582], [1.369626, 4.253012, 39.161452], [4.141372, 4.252351, 24.255561], [4.161305, 4.285592, 31.987906], [4.167021, 4.341208, 39.583823], [4.020762, 4.252561, 0.076723], [0.278805, 5.665658, 25.981294], [0.335015, 0.129204, 33.629924], [0.330548, 0.150265, 41.225234], [2.524775, 2.790588, 25.892262], [2.493209, 2.843567, 33.551199], [2.517397, 2.91041, 41.152813], [1.101634, 1.606709, 28.119604], [1.136209, 1.636141, 35.778848], [1.116075, 1.719777, 43.325197], [4.011753, 1.126571, 27.739227], [4.050852, 1.202936, 35.357683], [4.038099, 1.223281, 42.947081], [1.571031, 4.513401, 28.101663], [1.564271, 4.541091, 35.762462], [1.618579, 4.626564, 43.347679], [4.494349, 4.0309, 27.699859], [4.478914, 4.107887, 35.341296], [4.523925, 4.12796, 42.983114], [5.37438, 5.578134, 22.20827], [5.276469, 5.560232, 29.862929], [5.280108, 5.614823, 37.49022], [5.360448, 5.716334, 45.009451], [3.101355, 2.856469, 29.94012], [3.121914, 2.90046, 37.568946], [3.094551, 2.876139, 45.164844], [5.600644, 5.574266, 24.112151], [5.587695, 5.633475, 31.753513], [5.594759, 5.680561, 39.354233], [2.779323, 2.778089, 24.064568], [2.801695, 2.847475, 31.753513], [2.817768, 2.900239, 39.360264], [2.820801, 2.789505, 0.085562], [5.573899, 5.608437, 27.918939], [5.593562, 5.658014, 35.560072], [5.616304, 5.708052, 43.113572], [2.799004, 2.819384, 27.912908], [2.807562, 2.872014, 35.560072], [2.81899, 2.917287, 43.165628], [2.779162, 5.559023, 25.94893], [2.798134, 5.611398, 33.608678], [2.80395, 5.661734, 41.197058], [5.5871, 2.747018, 25.925055], [5.595235, 2.795914, 33.609115], [0.041371, 2.852199, 41.206629], [2.797174, 5.512233, 22.296884], [2.801788, 5.65424, 29.880409], [2.816989, 0.132629, 37.511466], [2.849594, 0.176092, 45.092441], [5.580015, 2.900253, 29.875753], [5.591888, 2.948113, 37.511031], [5.583615, 2.969242, 45.115929]]}}, "run_times": ["r²SCAN relaxation of a strained layer in the DFT code, 4 runs (20 atoms): 61 to 117 s each on 16 vCPUs (Intel Xeon).", "r²SCAN bands and permittivity of a strained layer in the DFT code, 2 runs (20 atoms): 87 to 118 s each on 16 vCPUs (AMD EPYC).", "r²SCAN, HSE06, dielectric-dependent hybrid and spin–orbit levels of a strained layer in the DFT code, 2 runs (20 atoms): 189 to 233 s each on 16 vCPUs (AMD EPYC, Intel Xeon).", "r²SCAN relaxation of the superlattice (120 atoms): 232 s on 16 vCPUs (AMD EPYC)."]}